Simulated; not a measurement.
{"formula": "RuRh2Pd2", "space_group": "P-3m1", "property": "orbital make-up of the electronic states", "method": {"name": "r²SCAN, with Löwdin's projections of the states", "program": "our DFT code", "known_error": "In our tests on 61 crystals, our DFT code and VASP agreed within 0.05 eV on a centre and 1 point on a share nine times in ten, but another choice of orbitals often changes a share by 10 to 60% of itself, and typically moves a centre by 0.1 eV, or by 0.3 for an early metal's d and 0.7 for a metal's p."}, "notes": ["Our DFT code projects the states on free atoms' orbitals, made orthogonal by Löwdin's method, and our own script averages over energy, so counts and shares are approximate.", "A shell's centre is the mean energy of the middle 80% of its filled states, over all its element's atoms, and its marks are the means around their 10% and 90% points. Its count includes its share of the bonds, so a formally empty shell has one too.", "Energies are from the Fermi level, and states are counted down to −12 eV. A shell may have gaps between its marks, so its centre is a mean and needn't be a level. Weight in a distant band can pull a mark far out, and the centre too.", "Densities of states are of both spins, and are converged to about 5%, except beside narrow peaks and in dips. Those at the Fermi level are averaged over about 0.1 eV, so beside a steep edge they take in its tail.", "The rest of the states lies in shells that aren't named, such as most elements' outer s, or in no orbital, as between the atoms. Most metals' empty p shells aren't projected on, so their neighbours' counts and shares take in part of that weight."], "values": {"filled_shells": {"Ru 4d": {"electrons_per_atom": 7.1, "centre_eV": -3.31, "lower_mark_eV": -5.7, "upper_mark_eV": -0.7}, "Rh 4d": {"electrons_per_atom": 8.1, "centre_eV": -3.02, "lower_mark_eV": -5.4, "upper_mark_eV": -0.7}, "Pd 4d": {"electrons_per_atom": 9.3, "centre_eV": -2.75, "lower_mark_eV": -4.9, "upper_mark_eV": -0.6}}, "states_at_the_fermi_level_per_eV_per_atom": 1.06, "mean_states_per_eV_per_atom_in_ranges_from_the_fermi_level": {"−1.5 to 0 eV": 1.4, "−0.3 to 0 eV": 1.24, "0 to 0.3 eV": 0.89, "0 to 1.5 eV": 0.92}, "shares_at_the_fermi_level_percent": {"Pd 4d": 39, "Rh 4d": 37, "Ru 4d": 17, "the rest": 6}, "states_at_the_fermi_level_per_eV_per_atom_of_its_element": {"Ru 4d": 0.91, "Rh 4d": 0.98, "Pd 4d": 1.04}}, "structure": {"cell": {"a": 2.704, "c": 11.176}, "sites": [["Ru", "1a", 0, 0, 0], ["Rh", "2d", "1/3", "2/3", 0.1897], ["Pd", "2d", "1/3", "2/3", 0.6055]], "relaxed_in": "r²SCAN", "starting_structure": "a calculated one from the Alexandria database"}, "ground_state": {"method": "r²SCAN", "program": "our DFT code", "energy_above_hull_meV_per_atom": 28, "magnetic_order": "none"}, "notes_on_the_results": {"notes": ["Within 1.5 eV of the Fermi level the density of states, per eV and atom and averaged over about 0.1 eV, is highest (1.59) at −1.00 eV. Within 1.5 eV of the Fermi level it is lowest (0.30) at the upper end of that range."]}, "run_times": {"this_property": ["Our DFT code, r²SCAN single point with density of states (5 atoms, 900 k-points, 4,704-point k-mesh for the density of states): 36 s on 4 vCPUs (AMD EPYC)."]}}